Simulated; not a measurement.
{"formula": "C13H11ClF2N2O3", "space_group": "P-1", "property": "refractive index and optical absorption", "method": {"name": "r²SCAN+rVV10 by independent particles, moved to HSE06's gap, without excitons, local fields, phonons or spin–orbit coupling", "program": "dft", "known_error": "In our tests on three crystals of molecules or rare-gas atoms the refractive index was 6 to 9% too high, partly because their relaxed cells are denser than the measured ones."}, "notes": ["Local fields, which are strong in a molecule or a molecular ion, would lower the index most along its bonds, and can halve the birefringence, though they hardly changed a carbonate's.", "The onsets rest on HSE06's gap, which is too narrow in such crystals, and leave out excitons, which lower a real edge and so take back much of that error, or reverse it. In our two tests, that gap lay 0.3 and 0.4 eV above the measured edge of absorption.", "Coordinates of k are in the reciprocal axes of the conventional cell.", "The remaining notes are on the crystal's structure and ground state.", "In a crystal of molecules, the gap in r²SCAN+rVV10 was typically 35 to 45% narrower than by G₀W₀ in our tests."], "values": {"refractive_index_at_long_wavelengths": 1.75, "electronic_permittivity": 3.07, "refractive_index_at_589_nm": 1.82, "refractive_index_at_589_nm_by_polarisation": {"at 40° from c": 1.52, "at 32° from a": 1.79, "at 55° from c": 2.09}, "birefringence_at_long_wavelengths": 0.468, "birefringence_at_589_nm": 0.577, "abbe_number": 14, "onset_of_direct_absorption_at_1_per_μm_eV": 3.58, "onset_above_band_gap_eV": 0.01, "onset_of_direct_absorption_at_10_per_μm_eV": 3.58, "direct_absorption_at_589_nm_per_μm": 0, "efficiency_of_an_ideal_solar_cell_0.5_μm_thick_by_direct_absorption_percent": 1.0}, "structure": {"cell": {"a": 6.046, "b": 8.402, "c": 13.112, "alpha": 91.31, "beta": 99.81, "gamma": 105.03}, "sites": [["C", "2i", 0.0194, 0.2701, 0.0664], ["C", "2i", 0.0417, 0.2409, 0.5486], ["C", "2i", 0.0538, 0.4703, 0.8276], ["C", "2i", 0.1524, 0.4818, 0.1909], ["C", "2i", 0.1164, 0.3257, 0.4554], ["C", "2i", 0.1954, 0.6939, 0.9593], ["C", "2i", 0.2309, 0.5607, 0.9043], ["C", "2i", 0.3103, 0.0978, 0.854], ["C", "2i", 0.377, 0.7915, 0.0397], ["C", "2i", 0.3854, 0.2019, 0.3948], ["C", "2i", 0.4129, 0.0603, 0.3256], ["C", "2i", 0.4679, 0.0157, 0.8369], ["C", "2i", 0.4664, 0.8784, 0.7645], ["H", "2i", -0.0254, 0.3646, 0.4091], ["H", "2i", 0.0569, 0.1692, 0.0257], ["H", "2i", 0.1062, 0.8665, 0.4754], ["H", "2i", -0.015, 0.3255, 0.5961], ["H", "2i", 0.0737, 0.3656, 0.784], ["H", "2i", 0.1318, 0.0753, 0.8151], ["H", "2i", 0.1834, 0.2021, 0.5953], ["H", "2i", 0.27, 0.4299, 0.4752], ["H", "2i", 0.2871, 0.8112, 0.7318], ["H", "2i", 0.3949, 0.5287, 0.9212], ["H", "2i", 0.4459, 0.2081, 0.1958], ["O", "2i", 0.1658, 0.2052, 0.3858], ["O", "2i", 0.3294, 0.914, 0.0946], ["O", "2i", 0.4461, 0.705, 0.5522], ["N", "2i", 0.1903, 0.3565, 0.1404], ["N", "2i", 0.4108, 0.22, 0.9325], ["Cl", "2i", 0.3802, 0.5917, 0.2862], ["F", "2i", 0.2019, 0.9515, 0.2889], ["F", "2i", 0.4597, 0.025, 0.6125]], "relaxed_in": "r²SCAN+rVV10", "starting_structure": "a measured one from the Crystallography Open Database"}, "ground_state": {"method": "r²SCAN+rVV10", "program": "dft", "energy_above_hull_meV_per_atom": 314, "magnetic_order": "none"}, "notes_on_the_results": {"notes": ["Every transition is moved up by 0.72 eV, which makes the least direct gap 3.58 eV, as in HSE06. That is also its band gap, to within 0.02 eV.", "The transition across r²SCAN+rVV10's least direct gap, at a point near k = (0.35, −0.32, 0.02), is allowed: its Kane energy 2|p|²/m is 1.95 eV, as a mean over polarisations.", "Some polarisation reaches 1 per μm at 3.58 eV, and at 4.32 eV all of them do, a spread of 0.74 eV. The first polarisation lies at 57° from b and the last at 45° from c, 73° apart.", "Up to 11 eV, the mean ε₂, smoothed by 0.1 eV, has 7 peaks, of which the lowest in energy and the most prominent are 3.0 at 3.7 eV, 2.0 at 4.4 eV, 1.8 at 7.0 eV and 1.1 at 7.8 eV.", "The remaining notes are on the crystal's structure and ground state.", "Its volume ends 10% smaller and its cell's c ends 7% shorter than in the measured structure from which it began. The calculation leaves out thermal and zero-point expansion."]}, "run_times": {"this_property": ["HSE06 single point with band energies (64 atoms, 18 k-points, bands at 9 k-points): 55 s on 32 vCPUs (Intel Xeon).", "r²SCAN+rVV10 single point with independent-particle optics (64 atoms, 30 k-points, 266 bands, k·p interpolation between the k-points): 59 s on 16 vCPUs (Intel Xeon).", "r²SCAN+rVV10 single point with independent-particle optics (64 atoms, 30 k-points, 1 k-point for the optics, 90 empty bands): 28 s on 16 vCPUs (AMD EPYC).", "Together these used 53 vCPU-minutes."]}}